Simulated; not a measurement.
{"formula": "Sr9Cu2Zn4O14", "space_group": "C2/m", "property": "point defect", "of": {"defect": "N on O's site", "site": ["O", "4i", 0.0811, 0, 0.5906]}, "method": {"name": "HSE06 supercell at one k-point, with the atoms held where r²SCAN left them after a search in PBEsol, and corrected for its size", "program": "VASP 6.6.1, with our DFT code for the band gap and the permittivities, and pydefect 0.10.1 for the correction"}, "notes": ["The remaining notes are on the crystal's structure and ground state.", "r²SCAN binds monovalent Cu in oxides too weakly against divalent Cu and the metal, by about 0.1 eV for each Cu atom in our test against measurement. So it makes Cu₂O unstable against CuO and Cu, though the real one is stable.", "r²SCAN puts Cu's and Ag's filled d levels too high, so such a compound's gap is typically 0.8 to 1.5 eV too narrow, and can close."], "caution": "Some of these results are doubtful; see the notes after them.", "values": {"stable_charges": null, "transition_levels": null}, "structure": {"cell": {"a": 22.109, "b": 3.614, "c": 11.298, "beta": 98.62}, "sites": [["Sr", "2a", 0, 0, 0], ["Sr", "4i", 0.0096, 0, 0.3087], ["Sr", "4i", 0.1866, 0, 0.3977], ["Sr", "4i", 0.1862, 0, 0.7251], ["Sr", "4i", 0.1934, 0, 0.0703], ["Cu", "4i", 0.3933, 0, 0.1238], ["Zn", "4i", 0.3899, 0, 0.7972], ["Zn", "4i", 0.3975, 0, 0.4616], ["O", "4i", 0.0811, 0, 0.5906], ["O", "4i", 0.0936, 0, 0.1437], ["O", "4i", 0.2974, 0, 0.7689], ["O", "4i", 0.3033, 0, 0.4297], ["O", "4i", 0.3095, 0, 0.0986], ["O", "4i", 0.4114, 0, 0.6355], ["O", "4i", 0.4748, 0, 0.1497]], "relaxed_in": "r²SCAN", "starting_structure": "a measured one from the Crystallography Open Database"}, "ground_state": {"method": "r²SCAN", "program": "our DFT code", "energy_above_hull_meV_per_atom": 2, "magnetic_order": "none"}, "notes_on_the_results": {"notes": ["Charges from +3 to −1 were calculated, in a supercell of 87 atoms whose images lie 10.8 Å apart. There, at one mean-value k-point, away from Γ, VASP relaxed 19 defect structures with PBEsol, and then, with r²SCAN, the best at each charge that the defect held. A relaxation stops, often at its first step in the second functional, once it is predicted to gain under 4 meV more in the first or 8 meV in the second, and that gain is counted. One that runs out of steps may have up to 50 meV left. The size correction (after Kumagai and Oba) uses a static permittivity of 12.0 to 13.2 by axis. Of three sites it is on the one that is lowest at a charge of −1, by 0.01 and 0.18 eV in PBEsol. Its other charges were started only there, and on another site its levels may differ. Of the seven sites that O has, only three were calculated.", "VASP then ran HSE06 on five of the defect's structures and on the perfect cell, with the atoms held. Those are the states that were stable in r²SCAN or might become so, and the hybrid hasn't tested any other charge. The valence-band top is the perfect cell's highest level, moved by r²SCAN's step from its k-point to the true top, and the gap of 3.6 eV is HSE06's by our DFT code.", "Its levels in HSE06 aren't settled, since not every run finished soundly.", "Counting from the valence-band top, the study from r²SCAN's energies, in the same gap, has (+3/+2) at 0.00 eV; (+2/0) at 0.37 eV; (0/−1) at 2.06 eV. Not all of that study's levels are settled.", "These further numbers aren't settled. By HSE06's own states, at +2, +1, 0 and −1, (+2/0) lies 0.51 eV above the valence-band top, and (0/−1) lies 1.62 eV below the conduction-band bottom."], "on_the_method": {"known_error": "Only two deep acceptors' levels were checked, which were 0.06 and 0.13 eV deeper than measured."}}, "run_times": {"this_property": ["Our DFT code, r²SCAN single point (29 atoms, 40 k-points): 28 s on 4 vCPUs (AMD EPYC).", "Our DFT code, HSE06 single point with band energies (29 atoms, 40 k-points, bands at 2 k-points): 4.3 min on 32 vCPUs (AMD EPYC).", "Our DFT code, r²SCAN single point with band energies (29 atoms, 60 k-points, bands at 4 k-points): 11 s on 16 vCPUs (AMD EPYC).", "Our DFT code, r²SCAN DFPT Γ-point phonons, permittivity and Born charges with their ground state (29 atoms, 40 k-points, further k-points of its own for the field's response): 3.1 min on 16 vCPUs (AMD EPYC).", "pydefect, finite-size charge corrections, 23 runs: 2 to 4 s each on 4 vCPUs (AMD EPYC), summing to 63 s.", "Its runs, timed or not, include those on the perfect crystal, and the semilocal search for the defect's structures."]}}